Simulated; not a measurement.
{"formula": "C13H16Br2Zr", "space_group": "P-1", "property": "effective masses", "method": {"name": "r²SCAN+rVV10 without spin–orbit coupling or phonons, as the bare bands' conductivity masses, averaged over each edge's carriers at 300 K", "program": "The DFT code and BoltzTraP2 26.3.1"}, "notes": ["A carrier's mass is the harmonic mean over directions.", "The distance to the next band is the least at one k-point, among the states within 0.1 eV of the edge.", "A density-of-states mass gives the effective density of states at 300 K, and can lie under the conductivity mass where a band isn't parabolic.", "Coordinates of k are in the reciprocal axes of the conventional cell.", "The remaining notes are on the crystal's structure and ground state.", "In a crystal of molecules, the gap in r²SCAN+rVV10 was typically 35 to 45% narrower than by G₀W₀ in our tests."], "structure": {"cell": {"a": 6.787, "b": 9.368, "c": 11.501, "alpha": 91.32, "beta": 104.32, "gamma": 103.94}, "sites": [["Zr", "2i", 0.1466, 0.1974, 0.2472], ["C", "2i", 0.0766, 0.9521, 0.3353], ["C", "2i", 0.1334, 0.9267, 0.2277], ["C", "2i", 0.1478, 0.3831, 0.0862], ["C", "2i", 0.1723, 0.4834, 0.1809], ["C", "2i", 0.2542, 0.0445, 0.4176], ["C", "2i", 0.3028, 0.303, 0.0859], ["C", "2i", 0.3441, 0.0057, 0.2424], ["C", "2i", 0.3831, 0.6297, 0.379], ["C", "2i", 0.3892, 0.5512, 0.2629], ["C", "2i", 0.4193, 0.0794, 0.3605], ["C", "2i", 0.4747, 0.3265, 0.1892], ["C", "2i", 0.4809, 0.3382, 0.8038], ["C", "2i", 0.485, 0.421, 0.2863], ["H", "2i", 0, 0.3523, 0.0175], ["H", "2i", 0.0322, 0.8622, 0.1467], ["H", "2i", 0.0764, 0.0899, 0.6491], ["H", "2i", 0.0419, 0.5285, 0.188], ["H", "2i", 0.2617, 0.0845, 0.5076], ["H", "2i", 0.2828, 0.558, 0.426], ["H", "2i", 0.2896, 0.2268, 0.0106], ["H", "2i", 0.3201, 0.2968, 0.7471], ["H", "2i", 0.3234, 0.7275, 0.3599], ["H", "2i", 0.3965, 0.575, 0.6299], ["H", "2i", 0.4327, 0.0091, 0.176], ["H", "2i", 0.4157, 0.7421, 0.8028], ["H", "2i", 0.4243, 0.8515, 0.6004], ["H", "2i", 0.4507, 0.7556, 0.1752], ["H", "2i", 0.4579, 0.3352, 0.5614], ["H", "2i", 0.4743, 0.3912, 0.8877], ["Br", "2i", 0.0074, 0.6988, 0.5916], ["Br", "2i", 0.2142, 0.9124, 0.9145]], "relaxed_in": "r²SCAN+rVV10", "starting_structure": "a measured one from the Crystallography Open Database"}, "values": {"electron_mass_mₑ": 11, "electron_masses_by_direction_mₑ": {"at 24° from [101]": 6.2, "at 23° from [11−1]": 10, "at 20° from [1−1−1]": 42}, "electron_density_of_states_mass_mₑ": 8.2, "effective_density_of_conduction_states_at_300_K_per_cm3": 5.9e+20, "conduction_bottom_at": "zone-boundary point k = (0.5, 0, 0)", "distance_to_the_next_conduction_band_eV": 0.0, "hole_mass_mₑ": 7.5, "hole_masses_by_direction_mₑ": {"at 12° from c": 4.2, "at 11° from the normal to the ac plane": 8.4, "at 24° from the normal to the bc plane": 22}, "hole_density_of_states_mass_mₑ": 5.5, "effective_density_of_valence_states_at_300_K_per_cm3": 3.3e+20, "valence_top_at": "zone-boundary point k = (0, 0, 0.5)", "distance_to_the_next_valence_band_eV": 0.0}, "ground_state": {"method": "r²SCAN+rVV10", "program": "dft", "energy_above_hull_meV_per_atom": 127, "magnetic_order": "none"}, "notes_on_the_results": {"on_the_method": {"known_error": "We have no test on crystals of molecules or on bands as narrow as its electrons' and holes', whose masses depend strongly on the functional, and whose real carriers often hop as small polarons."}}, "run_times": {"this_property": ["r²SCAN+rVV10 single point with band energies, 5 runs (64 atoms, 18 k-points): from 11 s (bands at 34 k-points) to 51 s (bands at 320 k-points) on 16 vCPUs, summing to 2.7 min.", "BoltzTraP2, band interpolation and Boltzmann transport (64 atoms, 4 bands, 326 irreducible k-points): 5 s on 4 vCPUs (AMD EPYC).", "Together these used 43 vCPU-minutes."]}}